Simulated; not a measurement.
{"series": "Loss of py from MCp(CO)(py) as a neutral molecule, in the gas", "what_changes": "the central atom, M", "about": "These values are gathered from the members' own records, and the series may have further members that aren't given here. A pair of members is compared in the methods that have both. The methods disagree on it if two put it in opposite orders, each by more than any stated margin, and it's otherwise too close to tell if one is within that margin. Signs are counted likewise. A percentage is null where the mean size is within the margin. Agreement between methods doesn't show that they're right.", "quantities": [{"quantity": "the reaction's enthalpy at 298 K, in kJ/mol", "methods_and_checks": ["Single points, in Gaussian bases, on PBE0-D3(BJ) structures, with shared vibrational and spin–orbit terms. CCSD(T) is in a triple-zeta basis, with MP2's correction to quadruple zeta. A member may never have been made. The check that follows covers only the members that are marked as within it. On 25 measured binding enthalpies of neutral ligands (mostly CO on transition metals, and amines and ethers on group 13), ωB97M-V is off by a mean of 13 kJ/mol (12%), and misses the marks that were set beforehand."], "members": [{"member": "CoCp(CO)(py)", "note": "It's within the check. The methods disagree on the spin of CoCp(CO)(py): the singlet is lower in r²SCAN-D4 and ωB97M(2). Every value is for the triplet.", "ωB97M-V": 61.7, "PBE0-D3(BJ)": 59.4, "r²SCAN-D4": 63.2, "ωB97M(2)": 63.5}, {"member": "RhCp(CO)(py)", "note": "The DFT code warned of RhCp(CO) in r²SCAN-D4 (changed spin), so that method's value is less sure. In ωB97M-V the triplet of RhCp(CO) is only 9 kJ/mol higher, which is too little to be sure of its spin.", "ωB97M-V": 141.2, "PBE0-D3(BJ)": 148.6, "r²SCAN-D4": 158.3, "ωB97M(2)": 163.0, "CCSD(T)": 158.8}, {"member": "IrCp(CO)(py)", "note": "In ωB97M-V the broken-symmetry singlet (a mixture of spins, with ⟨S²⟩ = 0.63 in ωB97M-V) of IrCp(CO) is only 8 kJ/mol higher, which is too little to be sure of its spin.", "ωB97M-V": 167.3, "PBE0-D3(BJ)": 175.4, "r²SCAN-D4": 175.1, "ωB97M(2)": 196.0, "CCSD(T)": 187.4}], "agreement": {"margin": 4.0, "all methods": {"on_each_member's_sign": {"agree": 3, "disagree": 0}, "on_each_pair's_order": {"agree": 3, "disagree": 0}}, "PBE0-D3(BJ) against ωB97M-V": {"on_each_member's_sign": {"agree": 3, "disagree": 0}, "on_each_pair's_order": {"agree": 3, "disagree": 0}, "mean_difference": 4.4, "mean_absolute_difference_as_percent_of_the_mean_size": 4.8, "mean_absolute_difference_in_changes_between_members_as_percent_of_their_mean_size": 9.8}, "r²SCAN-D4 against ωB97M-V": {"on_each_member's_sign": {"agree": 3, "disagree": 0}, "on_each_pair's_order": {"agree": 3, "disagree": 0}, "mean_difference": 8.8, "mean_absolute_difference_as_percent_of_the_mean_size": 7.1, "mean_absolute_difference_in_changes_between_members_as_percent_of_their_mean_size": 14.8}, "ωB97M(2) against ωB97M-V": {"on_each_member's_sign": {"agree": 3, "disagree": 0}, "on_each_pair's_order": {"agree": 3, "disagree": 0}, "mean_difference": 17.4, "mean_absolute_difference_as_percent_of_the_mean_size": 14.1, "mean_absolute_difference_in_changes_between_members_as_percent_of_their_mean_size": 25.5}, "CCSD(T) against ωB97M-V": {"on_each_member's_sign": {"agree": 2, "disagree": 0}, "on_each_pair's_order": {"agree": 1, "disagree": 0}, "mean_difference": 18.9, "mean_absolute_difference_as_percent_of_the_mean_size": 12.2, "mean_absolute_difference_in_changes_between_members_as_percent_of_their_mean_size": 9.6}}}, {"quantity": "the length of the bond that breaks, in Å", "methods_and_checks": ["Relaxed in PBE0-D3(BJ), in the DFT code. On 33 measured gas-phase bond lengths, PBE0-D3(BJ) is off by a mean of 0.009 Å (0.5%), and passes the marks that were set beforehand."], "members": [{"member": "CoCp(CO)(py)", "PBE0-D3(BJ)": 2.159}, {"member": "RhCp(CO)(py)", "PBE0-D3(BJ)": 2.069}, {"member": "IrCp(CO)(py)", "PBE0-D3(BJ)": 2.044}]}]}